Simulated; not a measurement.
{"fragment": "cyclo[CH(SiH3)CHCHCHCH]", "formula": "SiC5H8", "face": "C49-TiSi₂(021)", "about": "Part of a network of reactions for the thermal atomic layer deposition of TiSi2 on itself. The slab was cut from the crystal at rev-vdW-DF2's lattice (a = 3.537, b = 13.585, c = 3.572 Å), and is 8.6 Å thick, with its lowest 56% of atoms held and Si outermost. In rev-vdW-DF2 it had the lowest surface energy, by only 0.1%, of 34 endings of 9 low-index faces that aren't polar, each in its smallest cell, at chemical potentials midway between those of the film's equilibria with its two neighbouring solids. In rev-vdW-DF2's tests of this slab with Cl, CO and an adatom, a finer k-mesh than the energies' moved an energy of adsorption by up to 0.010 eV (0.7%), a wider cell (where the site was the same) by 0.01 eV (0.8%), and more held layers by 0.04 eV (3.3%), where the percentages are of those energies' mean size. By rev-vdW-DF2's static energies this ending would take up more Si even at the film's Si-poor limit, so a lone fragment here binds to a face that would probably be partly covered. The solid TiSi2 of a cycle's reactions is the usual form, against which this one's static energy is -0.015 eV an atom in rev-vdW-DF2. The film is taken to be this form of the crystal, though it may grow in another, or be amorphous.", "method": "Plane-wave PAW DFT. rev-vdW-DF2 made the structures and vibrations, from starts that learned potentials proposed, and r²SCAN+rVV10, optB88-vdW and RPBE are single points on those structures. optB88-vdW is close kin to rev-vdW-DF2, so their agreement shows little, and RPBE has no dispersion, so it binds large fragments too weakly. A star marks what is adsorbed. Each fragment is alone in its cell on a clean face, where a film that grows is crowded and rough. Energies are electronic, with no zero-point energy unless they say so. The slab is Ti30Si60, with its lowest 50 atoms held, in a cell of 1.36 nm² by 27.5 Å, with a dipole correction. Its k-mesh is 2×2 shifted for structures and 3×3 for energies, which are extrapolated from a Gaussian smearing of 0.2 eV. Each energy had a search for lower electronic states. rev-vdW-DF2's also tested for a magnet, and the other methods have spin only where it found one. Free molecules and solids were relaxed in rev-vdW-DF2 too, in cells and meshes of their own, and each method has one cutoff for them and the slab. Atoms count as bonded within 1.22 times the sum of their covalent radii plus 0.1 Å, and hollows of different stacking aren't told apart. Wavenumbers are with the slab held still, so by the reduced mass the stretch of a bond to one of its atoms is too low, by up to about half where that atom is much the lighter.", "search": "The learned potential PET-MAD relaxed 112 starts, which were made by bringing the free molecule down onto the face, and as that could put its centre on the slab, 72 more that were docked. It then tried 96 changes to the lowest. Another learned potential relaxed 144 more starts. DFT relaxed 3 of the proposed structures. Its state came from none of those searches' starts, but from a second search or a saddle's descent.", "known_errors": ["Against 9 binding energies of H, O and small molecules on Ru, Rh and Ir, derived from measurements, the mean absolute error was 0.33 eV (29% of the mean size) in rev-vdW-DF2, 0.49 (43%) in r²SCAN+rVV10, 0.33 (29%) in optB88-vdW and 0.29 (25%) in RPBE. In rev-vdW-DF2, all of them were too strong. RPBE's error is mostly that of NH₃ and two alkanes, which it binds too weakly or not at all. In rev-vdW-DF2, 7 differences between them of over 0.2 eV (0.61 on average) were 25% off, and 100% had the right sign. So rev-vdW-DF2 missed our pass mark (0.2 eV and 25%, with differences under 50% off and 85% right in sign). Trends between faces are barely tested. No measured case had a halogen, a precursor or a large ligand, or was on Mo or a compound.", "A random 75 early fragments were searched again, about three times as hard and from another seed. In rev-vdW-DF2 that found a state over 0.1 eV lower (3% of a mean formation energy) in 6 of them, by at most 0.8 eV. The larger ones among them had had about 50 to 65 starts on PET-MAD, where later ones have 112."], "adsorption_energy_eV": {"reaction": "cyclo[CH(SiH3)CHCHCHCH](g) → cyclo[CH(SiH3)CHCHCHCH]*", "rev-vdW-DF2": -1.74, "r²SCAN+rVV10": -1.98, "optB88-vdW": -1.5, "RPBE": -0.12, "range": "1.86 eV, 139% of their mean size (0.48 eV without RPBE)", "signs": "agree"}, "formation_energy_eV": {"reaction": "SiH4(g) + 5 CH4(g) → cyclo[CH(SiH3)CHCHCHCH]* + 8 H2(g)", "rev-vdW-DF2": 4.26, "r²SCAN+rVV10": 4.78, "optB88-vdW": 4.47, "RPBE": 6.55, "range": "2.29 eV, 46% of their mean size (0.52 eV without RPBE)", "signs": "agree"}, "desorption": {"about": "Whole, by detailed balance with an ideal gas, assuming that every collision sticks with no barrier, on 15 sites a nm². It may react sooner. The adsorbate's atoms vibrate harmonically on a rigid slab, with imaginary modes and those under 50 cm⁻¹ raised to that, which understates the entropy of what is loosely bound.", "°C": [200, 300, 400], "rev-vdW-DF2_zero_point_change_on_adsorbing_eV": -0.02, "free_energy_of_adsorption_at_10_Pa_eV": {"rev-vdW-DF2": [-0.17, 0.17, 0.5], "r²SCAN+rVV10": [-0.42, -0.08, 0.26], "optB88-vdW": [0.07, 0.41, 0.74]}, "log10_rate_constant_per_s": {"rev-vdW-DF2": [2.1, 5.3, 7.6], "r²SCAN+rVV10": [-0.5, 3.2, 5.8], "optB88-vdW": [4.6, 7.5, 9.4], "range": [5.1, 4.3, 3.6]}, "unbound_at_this_structure_or_too_weakly_bound_for_a_rate_in": ["RPBE"]}, "in_rev-vdW-DF2": {"bonded": "Si to 1 Si and 2 Ti; H to 1 Ti (×2); C to 1 Si (×4)", "bonds_to_the_slab_Å": {"Si1–Si(s)": [2.62], "Si1–Ti(s)": [2.77, 2.77], "H3–Ti(s)": [1.87], "H4–Ti(s)": [1.87], "C7–Si(s)": [1.94], "C9–Si(s)": [2.03], "C11–Si(s)": [2.03], "C13–Si(s)": [1.94]}, "own_bonds_Å": {"Si1–H2": 1.5, "Si1–H3": 1.67, "Si1–H4": 1.67, "Si1–C5": 1.95, "C5–C7": 1.54, "C7–C9": 1.56, "C9–C11": 1.57, "C5–C13": 1.54, "C11–C13": 1.56}, "bader_charge_e": -2.59, "bader_charges_e": {"Si1": 1.99, "C5": -0.57, "C7": -0.58, "C9": -0.53, "C11": -0.53, "C13": -0.58}, "work_function_eV": {"clean": 4.95, "with_it": 4.39}, "d_band_centre_of_the_bonded_atoms_when_clean_eV": 1.01, "largest_move_of_a_slab_atom_Å": 0.27, "wavenumbers_cm-1": "176 214 226 240 347 364 388 435 469 487 558 610 621 682 713 742 754 814 898 902 953 996 1001 1029 1049 1053 1081 1155 1169 1206 1209 1222 1226 1230 1339 1425 2070 2876 2901 2922 2948 2951", "poses_and_their_eV_above_it_on_the_structures_mesh": [["Si to 1 Si and 2 Ti; H to 1 Ti (×2); C to 1 Si (×4)", 0.0], ["Si to 1 Si and 2 Ti; H to 1 Ti (×2); C to 1 Si (×2)", 0.17], ["C to 1 Si (×2)", 0.74]], "structure_Å": "Si1 0.00 0.00 1.15; H2 0.58 0.67 2.37; H3 1.25 -1.06 0.84; H4 -1.23 1.09 0.84; C5 -1.20 -1.39 1.80; H6 -1.13 -1.31 2.91; C7 -2.67 -1.21 1.38; H8 -3.20 -0.50 2.03; C9 -3.32 -2.63 1.46; H10 -3.87 -2.72 2.41; C11 -2.14 -3.66 1.46; H12 -2.15 -4.22 2.41; C13 -0.83 -2.82 1.38; H14 -0.04 -3.24 2.03; Ti(s) 1.61 -0.76 -0.97; Ti(s) -0.98 1.49 -0.97; Si(s) 1.53 1.77 -0.03; Si(s) -2.85 -0.54 -0.43; Si(s) -4.77 -3.07 0.11; Si(s) -2.37 -5.15 0.11; Si(s) -0.13 -2.90 -0.43"}, "run_times": ["a search for a fragment's poses with the learned potential PET-MAD (104 atoms): 1,264 s on 16 vCPUs (AMD EPYC).", "relaxations with a learned potential, and not DFT (104 atoms): 26 s on one shared H100.", "rev-vdW-DF2 relaxation of a slab, 4 runs (90 to 104 atoms): 33 to 308 s each on 16 vCPUs (AMD EPYC, Intel Xeon).", "rev-vdW-DF2 single point on a slab, with a search for lower electronic states, 3 runs (90 to 104 atoms): 22 to 576 s each on 16 vCPUs (AMD EPYC, Intel Xeon).", "r²SCAN+rVV10 single point on a slab, with a search for lower electronic states, 2 runs (90 to 104 atoms): 124 to 498 s each on 16 vCPUs (AMD EPYC, Intel Xeon).", "optB88-vdW single point on a slab, with a search for lower electronic states, 2 runs (90 to 104 atoms): 68 to 177 s each on 16 vCPUs (Intel Xeon).", "RPBE single point on a slab, with a search for lower electronic states, 2 runs (90 to 104 atoms): 38 to 110 s each on 16 vCPUs (AMD EPYC, Intel Xeon).", "rev-vdW-DF2 force constants of an adsorbate by finite differences in the DFT code, 3 runs (104 atoms): 441 to 1,441 s each on 16 vCPUs (Intel Xeon)."]}